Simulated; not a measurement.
{"formula": "BaCu4F12", "space_group": "Im-3m", "property": "orbital make-up of the electronic states", "method": {"name": "r²SCAN, with Löwdin's projections of the states", "program": "our DFT code", "known_error": "In our tests on 61 crystals, our DFT code and VASP agreed within 0.05 eV on a centre and 1 point on a share nine times in ten, but another choice of orbitals often changes a share by 10 to 60% of itself, and typically moves a centre by 0.1 eV, or by 0.3 for an early metal's d and 0.7 for a metal's p."}, "notes": ["Our DFT code projects the states on free atoms' orbitals, made orthogonal by Löwdin's method, and our own script averages over energy, so counts and shares are approximate.", "A shell's centre is the mean energy of the middle 80% of its filled states, over all its element's atoms, and its marks are the means around their 10% and 90% points. Its count includes its share of the bonds, so a formally empty shell has one too.", "What a shell has below the lowest energy that is counted, as in the 2s bands of N, O and F, is left out, so its count can be short.", "Energies are from the Fermi level, and states are counted down to −12 eV, or −17 for Ba 5p. A shell may have gaps between its marks, so its centre is a mean and needn't be a level. Weight in a distant band can pull a mark far out, and the centre too.", "Densities of states are of both spins, and are converged to about 5%, except beside narrow peaks and in dips. Those at the Fermi level are averaged over about 0.1 eV, so beside a steep edge they take in its tail.", "The rest of the states lies in shells that aren't named, such as most elements' outer s, or in no orbital, as between the atoms. Most metals' empty p shells aren't projected on, so their neighbours' counts and shares take in part of that weight.", "The empty d shell of Ba is projected on for the shares, and not for the counts.", "The d shell of Ba is wide enough to take in part of the neighbours' states, so its weight at the Fermi level can be too high.", "These states are calculated without spin–orbit coupling, which would split Ba 5p.", "The remaining notes are on the crystal's structure and ground state.", "Without a U, r²SCAN can turn an insulating oxide or halide with moments into a metal.", "r²SCAN can give a metal moments that are too large, or that the real one lacks, and can choose the wrong order."], "caution": "The crystal's structure or ground state is in some doubt; see the notes after the results.", "structure": {"cell": {"a": 7.769}, "sites": [["Ba", "2a", 0, 0, 0], ["Cu", "8c", 0.25, 0.25, 0.25], ["F", "24h", 0, 0.2459, 0.2459]], "relaxed_in": "r²SCAN", "starting_structure": "a calculated one from the Alexandria database"}, "values": {"filled_shells": {"Ba 5p": {"electrons_per_atom": 5.9, "centre_eV": -10.18, "lower_mark_eV": -10.2, "upper_mark_eV": -7.4}, "Cu 3d": {"electrons_per_atom": 8.9, "centre_eV": -3.55, "lower_mark_eV": -6.0, "upper_mark_eV": -1.7}, "F 2p": {"electrons_per_atom": 5.7, "centre_eV": -3.72, "lower_mark_eV": -6.3, "upper_mark_eV": -2.1}}, "states_at_the_fermi_level_per_eV_per_atom": 0.099, "mean_states_per_eV_per_atom_in_ranges_from_the_fermi_level": {"−1.5 to 0 eV": 0.14, "−0.3 to 0 eV": 0.089, "0 to 0.3 eV": 0.22, "0 to 1.5 eV": 0.24}, "shares_at_the_fermi_level_percent": {"Cu 3d": 67, "F 2p": 28, "the rest": 4}, "states_at_the_fermi_level_per_eV_per_atom_of_its_element": {"Ba 5d": 0.001, "Cu 3d": 0.28, "F 2p": 0.04}}, "ground_state": {"method": "r²SCAN", "program": "our DFT code", "energy_above_hull_meV_per_atom": 50, "magnetic_order": "antiferromagnetic", "kind_of_order_is_decided_in_this_method": false}, "notes_on_the_results": {"notes": ["Within 1.5 eV of the Fermi level the density of states, per eV and atom and averaged over about 0.1 eV, is highest (0.62) at +0.40 eV. It stays above half of that from +0.23 to +0.83 eV. Within 1.5 eV of the Fermi level it is lowest (0.000) at the upper end of that range.", "The remaining notes are on the crystal's structure and ground state.", "The magnetic order is in doubt, since the runs that ranked the orders may have filled the orbitals differently.", "In its magnetic order, a distortion strains the crystal by up to 2.3%, which is averaged out in the structure that is given."]}, "run_times": {"this_property": ["Our DFT code, r²SCAN single point with density of states, 2 runs (17 atoms, 7×7×7 k-mesh, 12×12×12 k-mesh for the density of states, spin-polarised): 82 to 84 s each on 16 vCPUs (AMD EPYC).", "Of these, the runs added for the analysis of the shells (methods run: r²SCAN) used 22 vCPU-minutes.", "Of these, the runs added for the analysis of the Fermi level (methods run: r²SCAN) used 22 vCPU-minutes.", "A calculation may also rest on runs that weren't added for it."]}}